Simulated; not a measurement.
{"formula": "CaInNpCl6", "space_group": "P-31c", "property": "orbital make-up of the electronic states", "method": {"name": "r²SCAN+U (U = 1 eV on Np), with Löwdin's projections of the states", "program": "dft", "known_error": "We haven't tested it with a U on an f shell, and without a U another choice of orbitals often changes a share by 10 to 60% of itself, and typically moves a centre by 0.1 eV, or by 0.3 for an early metal's d and 0.7 for a metal's p."}, "notes": ["The DFT code projects the states on free atoms' orbitals, made orthogonal by Löwdin's method, and our own script averages over energy, so counts and shares are approximate.", "A shell's centre is the mean energy of the middle 80% of its filled states, over all its element's atoms, and its marks are the means around their 10% and 90% points. Its count includes its share of the bonds, so a formally empty shell has one too.", "Energies are from the valence-band top, and states are counted down to −12 eV, or −17 for In 5s, In 5p, Np 6d and Cl 3p. A shell may have gaps between its marks, so its centre is a mean and needn't be a level. Weight in a distant band can pull a mark far out, and the centre too.", "The U lowers the filled states of the shell that it acts on and raises the empty ones, so these figures depend on its size.", "In reality the 5f states of Np are much changed by spin–orbit coupling and by correlation, which are left out, so their figures are only a rough guide.", "The shares of the highest filled and the lowest empty state are means over any states that are degenerate with them. Those within 0.3 eV can differ, since a flatter band nearby can outweigh that state.", "The rest of the states lies in shells that aren't named, such as most elements' outer s, or in no orbital, as between the atoms. Most metals' empty p shells aren't projected on, so their neighbours' counts and shares take in part of that weight.", "The empty d shell of Ca is projected on for the shares, and not for the counts.", "The d shells of Ca and Np are wide enough to take in part of the neighbours' states, so their weight in the filled states can be too high.", "These states are calculated without spin–orbit coupling, which would split In 5p.", "The remaining notes are on the crystal's structure and ground state.", "The ground state's moments on neptunium are the spins alone, without the orbital moments that spin–orbit coupling brings. The real moments on neptunium, and their order, may be quite different, or they may vanish.", "With spin–orbit coupling a gap in r²SCAN+U is usually too narrow, so it needn't be nearer the real one than the gap without.", "r²SCAN+U can choose the wrong magnetic order, or give one to a crystal that really has none."], "caution": "The crystal's structure or ground state is in some doubt; see the notes after the results.", "structure": {"cell": {"a": 7.26, "c": 13.132}, "sites": [["Ca", "2c", "1/3", "2/3", 0.25], ["In", "2b", 0, 0, 0], ["Np", "2d", "2/3", "1/3", 0.25], ["Cl", "12i", -0.0027, 0.3656, 0.6357]], "relaxed_in": "r²SCAN+U (U = 1 eV on Np)", "starting_structure": "a calculated one from the Alexandria database"}, "values": {"filled_shells": {"In 5s": {"electrons_per_atom": 2.0, "centre_eV": -2.33, "lower_mark_eV": -4.7, "upper_mark_eV": -0.9}, "In 5p": {"electrons_per_atom": 0.6, "centre_eV": null, "lower_mark_eV": null, "upper_mark_eV": -2.8}, "Np 6d": {"electrons_per_atom": 1.6, "centre_eV": null, "lower_mark_eV": null, "upper_mark_eV": -2.8}, "Np 5f": {"electrons_per_atom": 4.2, "centre_eV": -0.24, "lower_mark_eV": -2.0, "upper_mark_eV": 0.0}, "Cl 3p": {"electrons_per_atom": 5.5, "centre_eV": -3.1, "lower_mark_eV": -4.0, "upper_mark_eV": -2.4}}, "shares_within_0.3_eV_of_the_valence_band_top_percent": {"Np 5f": 90, "Cl 3p": 8, "In 5s": 1, "the rest": 1}, "shares_within_0.3_eV_of_the_conduction_band_bottom_percent": {"Np 5f": 95, "Cl 3p": 2, "In 5p": 1, "the rest": 1}, "shares_of_the_highest_filled_state_percent": {"Np 5f": 79, "Cl 3p": 16, "In 5s": 4, "the rest": 1}, "shares_of_the_lowest_empty_state_percent": {"Np 5f": 97, "Cl 3p": 1, "In 5p": 1, "Ca 3d": 1, "the rest": 1}, "other_spins_edge_below_the_valence_band_top_eV": 0.62, "other_spins_edge_above_the_conduction_band_bottom_eV": 0.79, "top_and_bottom_have_opposite_spins": false}, "ground_state": {"method": "r²SCAN+U", "program": "dft", "energy_above_hull_meV_per_atom": 52, "magnetic_order": "ferromagnetic", "kind_of_order_is_decided_in_this_method": false}, "notes_on_the_results": {"notes": ["Part of In 5p lies far down, among the s bands, which pull its lower mark down to −15.2 eV, and can pull its centre too, which comes out at −5.45 eV, so neither is given as a value.", "Part of Np 6d lies far down, among the s bands, which pull its lower mark down to −15.3 eV, and can pull its centre too, which comes out at −5.57 eV, so neither is given as a value.", "The remaining notes are on the crystal's structure and ground state.", "The magnetic order is undecided, since the lowest states are too close to rank with confidence. The spins lie 7.3 Å or more apart and hardly couple, so they would be paramagnetic at all but the lowest temperatures.", "The electrons with a U may settle in several states, and this is the lowest that a search found in this cell."]}, "run_times": {"this_property": ["r²SCAN+U single point with density of states, 2 runs (18 atoms, 48 k-points, 405-point k-mesh for the density of states, spin-polarised): 53 to 89 s each on 16 vCPUs.", "Of these, the runs added for the analysis of the shells (methods run: r²SCAN+U) used 24 vCPU-minutes.", "Of these, the runs added for the analysis of the band edges (methods run: r²SCAN+U) used 14 vCPU-minutes.", "A calculation may also rest on runs that weren't added for it."]}}